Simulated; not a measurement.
{"formula": "Cs3TiCl6", "space_group": "C2/c", "property": "surface energy and band edges", "of": {"face": "(1 0 0)", "terminations": ["half a plane of Cs, with Cs at 0.23 Å and Cl at 0.62 Å beneath it as cut", "half a plane of Cs, with CsCl3 at 2.58 Å beneath it as cut"]}, "method": {"name": "r²SCAN+U+rVV10 (U = 1.4 eV on Ti) on a slab", "program": "dft"}, "notes": ["The cut leaves half of one plane on each side, and a face that ends in a whole plane can have very different values.", "The cut breaks 18.1 Cs–Cl (3.33 to 3.86 Å) bonds per nm², for the two new faces together.", "The slab's two sides differ, so its energy and stress are their means, and any pair of numbers is in the order of the terminations.", "In the slab, the orbitals that have a U started from the crystal's own filling. The free atoms were slightly shaken. The outer ions' other fillings weren't searched, and one may lie lower.", "The slab is bare and stoichiometric. A learned potential (PET-OMat) chose its cut and starting positions, from which r²SCAN+U+rVV10 relaxed it, with its middle held.", "The remaining notes are on the crystal's structure and ground state.", "In our tests on five chlorides and bromides, the gap in r²SCAN with a U was up to 1.5 eV too narrow.", "r²SCAN+U+rVV10 can choose the wrong magnetic order, or give one to a crystal that really has none.", "A U can give moments to a compound with one d electron that really has none, as it does the metal SrVO₃, and VO₂, whose ions really pair."], "caution": "Some of these results are doubtful; see the notes after them.", "structure": {"cell": {"a": 26.255, "b": 7.906, "c": 12.581, "beta": 100.24}, "sites": [["Cs", "8f", 0.0519, 0.2544, 0.931], ["Cs", "8f", 0.1531, 0.3158, 0.6452], ["Cs", "8f", 0.162, 0.19, 0.298], ["Ti", "4c", 0.25, 0.25, 0], ["Ti", "4e", 0, 0.2212, 0.25], ["Cl", "8f", 0.053, 0.4458, 0.1868], ["Cl", "8f", 0.053, 0.0052, 0.6865], ["Cl", "8f", 0.0548, 0.2239, 0.4247], ["Cl", "8f", 0.1772, 0.4347, 0.9225], ["Cl", "8f", 0.185, 0.0502, 0.0358], ["Cl", "8f", 0.2497, 0.1188, 0.8226]], "relaxed_in": "r²SCAN+U+rVV10 (U = 1.4 eV on Ti)", "starting_structure": "a calculated one from the Materials Cloud three-dimensional crystals database, as copied in the data set Massive Atomic Diversity", "slab": {"atoms": 40, "thickness_A": 12.9, "surface_cell": {"a": 7.91, "b": 12.58, "gamma": 90.0}}}, "values": {"mean_surface_energy_J_per_m2": null, "ionisation_energy_eV": null, "electron_affinity_eV": null}, "ground_state": {"method": "r²SCAN+U+rVV10", "program": "dft", "energy_above_hull_meV_per_atom": 0, "magnetic_order": "ferromagnetic", "kind_of_order_is_decided_in_this_method": false}, "notes_on_the_results": {"notes": ["Those differ slightly, which adds to the error of any difference between the runs, and can by itself fail a check.", "The slab, or the cell that it's set against, may not have kept the crystal's state of spins and orbitals. So its figures are unreliable, and none is given as a value.", "The remaining notes are on the crystal's structure and ground state.", "The magnetic order is undecided, since the lowest states are too close to rank with confidence. The spins lie 7.2 Å or more apart and hardly couple, so they would be paramagnetic at all but the lowest temperatures."], "on_the_method": {"known_error": "None applies, since it gives no value."}}, "run_times": {"this_property": ["The learned potential PET-OMat, first guess at the structure, which DFT may not use (40 atoms): 9 s on 4 vCPUs (Intel Xeon).", "The learned potential PET-OMat, screening and relaxations of candidate slabs, 4 runs: from 95 s (at most 96 atoms, 1 face) to 6.6 min (at most 96 atoms, 13 faces) on 16 vCPUs, summing to 14 min.", "r²SCAN+U+rVV10 relaxation in a fixed cell, 2 runs (4 k-points, spin-polarised, cell with vacuum): 5.3 min (120 atoms, 5 steps) and 8.6 min (80 atoms, 9 steps) on 32 vCPUs.", "r²SCAN+U+rVV10 relaxation in a fixed cell, 6 runs (spin-polarised): from 78 s (40 atoms, 12 k-points, 5 steps) to 14 min (40 atoms, 6 k-points, cell with vacuum, 7 steps) on 16 vCPUs, summing to 32 min.", "r²SCAN+U+rVV10 single point, 12 runs (spin-polarised): from 24 s (40 atoms, 16 k-points) to 6.5 min (80 atoms, 6 k-points, cell with vacuum) on 16 vCPUs, summing to 21 min.", "r²SCAN+U+rVV10 single point with band energies, 3 runs (spin-polarised): from 17 s (40 atoms, 6 k-points, bands at 1 k-point) to 13 min (120 atoms, 4 k-points, bands at 14 k-points, cell with vacuum) on 16 vCPUs, summing to 26 min.", "HSE06 single point with band energies (40 atoms, 6 k-points, bands at 1 k-point, spin-polarised): 75 s on 32 vCPUs (AMD EPYC).", "HSE06 single point, with its SCF unconverged, 2 runs (80 atoms, 1 k-point, spin-polarised, cell with vacuum): 3.7 to 5.4 h each on 16 vCPUs (AMD EPYC).", "r²SCAN+U+rVV10 single point, with its SCF unconverged, 4 runs (spin-polarised, cell with vacuum): from 23 min (80 atoms, 6 k-points) to 58 min (120 atoms, 4 k-points) on 32 vCPUs, summing to 3.0 h.", "r²SCAN+U+rVV10 single point, unfinished (80 atoms, 6 k-points, spin-polarised, cell with vacuum): 5.0 h on 32 vCPUs (AMD EPYC).", "HSE06 single point, unfinished (40 atoms, 6 k-points, spin-polarised, cell with vacuum): 20 h on 16 vCPUs (AMD EPYC).", "r²SCAN+U+rVV10 single point, out of memory, 3 runs (120 atoms, spin-polarised, cell with vacuum): from 12 s (4 k-points) to 59 s (20 k-points) on 32 vCPUs, summing to 90 s.", "r²SCAN+U+rVV10 single point (120 atoms, 4 k-points, spin-polarised, cell with vacuum): 97 min on 32 vCPUs (Intel Xeon).", "Together these used 809 vCPU-hours.", "These runs were for 6 cuts of its faces together."]}}